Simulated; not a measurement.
{"formula": "Ca2(BO3)Cl", "space_group": "P2_1/c", "property": "Seebeck coefficient against doping and temperature", "of": {"carriers": "holes"}, "method": {"name": "Boltzmann equation at a constant relaxation time, on HSE06's bands with spin–orbit coupling, as our own script fitted them to its levels and r²SCAN's", "program": "The DFT code and BoltzTraP2 26.3.1", "known_error": "In our only tests with gaps over 1 eV in r²SCAN, on three oxides and TiCoSb, whose gaps reach 2.2 eV, it fell short of all 14 measured coefficients, typically by a third. Our checks add no k-points between the lines that a note describes, so a value can occasionally be off by several times what they show, above all where many bands cross near an edge, as in a supercell."}, "notes": ["Each mass is that of one parabolic band with as many holes and the same conductivity or Seebeck coefficient.", "The values without an axis are for grains of all orientations side by side. In so low a symmetry the axes are the conductivity's principal ones, which are found anew at each doping and temperature.", "While one sign of carrier conducts, the coefficient depends on how the relaxation time changes with energy, and not on its length. The second set of values has scattering in proportion to the density of states, which in doped crystals missed measurements by more, nearly always falling short, and sometimes had the wrong sign.", "Doping only moves the Fermi level in the static crystal's bands, which is crude at 10²¹ per cm³. Phonon drag and polarons are left out, and whether the crystal can be so doped or so heated isn't calculated.", "The remaining notes are on the crystal's structure and ground state.", "The gap in r²SCAN is typically 20 to 30% too narrow, by our tests."], "caution": "Some of these results are doubtful; see the notes after them.", "structure": {"cell": {"a": 3.937, "b": 8.69, "c": 12.383, "beta": 100.43}, "sites": [["Ca", "4e", 0.1703, 0.1205, 0.1169], ["Ca", "4e", 0.2049, 0.6179, 0.1389], ["B", "4e", 0.2095, 0.1337, 0.8442], ["O", "4e", 0.0166, 0.1403, 0.9273], ["O", "4e", 0.2761, 0.2299, 0.2954], ["O", "4e", 0.3013, 0.5098, 0.3117], ["Cl", "4e", 0.3033, 0.6267, 0.9119]], "relaxed_in": "r²SCAN", "starting_structure": "a measured one from the Crystallography Open Database"}, "values": {"net_doping_per_cm3": [1e+18, 1e+19, 1e+20, 1e+21], "seebeck_coefficient_microvolt_per_K": {"300 K": [724, 525, 328, 142], "600 K": [781, 583, 384, 185], "900 K": [803, 605, 406, 205]}, "seebeck_coefficient_with_scattering_by_density_of_states_microvolt_per_K": {"300 K": [675, 477, 281, 102], "600 K": [756, 558, 360, 169], "900 K": [796, 597, 399, 204]}, "seebeck_coefficient_by_axis_microvolt_per_K": {"best conducting": {"300 K": [729, 531, 334, 147], "600 K": [781, 583, 384, 183], "900 K": [798, 600, 401, 198]}, "second": {"300 K": [726, 528, 331, 147], "600 K": [794, 596, 398, 201], "900 K": [822, 624, 425, 226]}, "third": {"300 K": [699, 501, 304, 118], "600 K": [761, 562, 364, 167], "900 K": [792, 593, 395, 196]}}, "conductivity_over_relaxation_time_1e18_per_ohm_m_s": {"300 K": [0.005, 0.05, 0.5, 4.7], "600 K": [0.004, 0.04, 0.4, 3.7], "900 K": [0.0032, 0.032, 0.31, 2.9]}, "conductivity_over_relaxation_time_by_axis_1e18_per_ohm_m_s": {"best conducting": {"300 K": [0.0092, 0.092, 0.92, 9.0], "600 K": [0.0076, 0.076, 0.75, 7.1], "900 K": [0.006, 0.059, 0.59, 5.5]}, "second": {"300 K": [0.0032, 0.032, 0.32, 3.0], "600 K": [0.0027, 0.027, 0.27, 2.6], "900 K": [0.0023, 0.023, 0.23, 2.2]}, "third": {"300 K": [0.0026, 0.026, 0.25, 2.1], "600 K": [0.0017, 0.017, 0.17, 1.5], "900 K": [0.0012, 0.012, 0.12, 1.1]}}, "fermi_level_below_the_valence_band_top_eV": {"300 K": [-0.15, -0.09, -0.03, 0.04], "600 K": [-0.36, -0.25, -0.13, 0.01], "900 K": [-0.59, -0.41, -0.23, -0.04]}, "conductivity_mass_in_electron_masses": {"300 K": [5.7, 5.7, 5.7, 6.0], "600 K": [7.1, 7.1, 7.1, 7.6], "900 K": [8.9, 8.9, 9.0, 9.6]}, "seebeck_mass_in_electron_masses": {"300 K": [5.9, 5.9, 5.9, 5.7], "600 K": [4.6, 4.6, 4.6, 4.2], "900 K": [3.7, 3.7, 3.6, 3.3]}, "highest_power_factor_over_relaxation_time_1e10_W_per_m_K2_s": {"300 K": 9.7, "600 K": 13, "900 K": 12}, "doping_at_that_power_factor_per_cm3": {"300 K": 8e+20, "600 K": 1e+21, "900 K": 1e+21}, "seebeck_coefficient_at_that_power_factor_microvolt_per_K": {"300 K": 160, "600 K": 189, "900 K": 205}, "gap_of_these_bands_eV": 6.33}, "ground_state": {"method": "r²SCAN", "program": "dft", "energy_above_hull_meV_per_atom": 0, "magnetic_order": "none"}, "notes_on_the_results": {"notes": ["The holes are so heavy that they may hop rather than move in bands, which the calculation assumes.", "The bands are r²SCAN's, corrected by a fit to HSE06's own levels at 37 k-points. Near the edges the fit misses a point that is left out of it by about 5 meV, on average.", "The bands have a gap of 6.33 eV, against a gap of 5.34 eV in r²SCAN with spin–orbit coupling.", "The sums count the calculated bands' states within 1.2 eV of the band edges, with BoltzTraP2's limit on the Fermi function's argument (fd._FD_XMAX) set to 60. For the second set, our script finds the mean squared velocity at each energy in bins of 0.005 meV, on up to eight randomly shifted k-meshes.", "BoltzTraP2 interpolated the bands from 425 k-points that symmetry leaves distinct, and misses further points near the edges by about 1 meV. The crystal's lattice planes lie up to 12.2 Å apart, so each k-point near a band edge was put on a line of 12 across the zone, at right angles to those planes. As a check, the sums were repeated with lines of half as many, and with a Fourier series that is smoother from one line to the next, each time with other random shifts. That changes the given tables of Seebeck coefficients and conductivities by 4% or less, with a coefficient's size taken as at least 86 μV/K and at most 500.", "The highest power factor is sought among the dopings of 10¹⁷ to 10²¹ per cm³ that give the coefficient the carriers' own sign, and leave the Fermi level within 0.5 eV of the gap. At 900 K it is still rising at one of those limits."]}, "run_times": {"this_property": ["r²SCAN+SOC single point with band energies, 7 runs (28 atoms, 24 k-points): from 11 s (bands at 7 k-points) to 3.1 min (bands at 67 k-points) on 16 vCPUs, summing to 5.7 min.", "Gaussian-process model of a hybrid's correction to the bands, 3 runs: 1 s each on 4 vCPUs (AMD EPYC), summing to 3 s.", "HSE06+SOC single point with band energies, 4 runs (28 atoms, 12 k-points, light settings): from 2.9 min (bands at 6 k-points) to 4.0 min (bands at 9 k-points) on 32 vCPUs (Intel Xeon), summing to 13 min.", "r²SCAN+SOC single point with band energies, 4 runs (28 atoms, 24 k-points): from 2.6 min to 11 min (both of those: bands at 70 k-points) on 16 vCPUs (Intel Xeon), summing to 20 min.", "BoltzTraP2, band interpolation and Boltzmann transport, 3 runs (28 atoms, 20 bands): from 32 s (425 irreducible k-points) to 34 s (248 irreducible k-points) on 4 vCPUs (Intel Xeon), summing to 98 s.", "Together these used 14 vCPU-hours."]}}